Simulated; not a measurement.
{"material": "Pt(001) on ZnAl₂O₄(001) (spinel structure)", "family": "metal films on oxides and halides", "design": {"metal": "Pt(001)", "substrate": "ZnAl2O4(001)"}, "interface": "Pt(001) on ZnAl₂O₄(001) (spinel structure)", "metal_structure": "fcc", "model": "A clean film on a clean face, at 0 K. It is strained to a common cell with at least six of its atoms to a layer, and never to a smaller one or a multiple of that, even where the two lattices match, so it usually meets the face at many different sites. The work of adhesion is the work to part them, or twice the metal's surface energy if that is less. The contact angle follows from it by the Young–Dupré equation.", "method": "r²SCAN+rVV10 with PAW at 450 eV, in the DFT code. The learned potential PET-MAD searched for the face's reconstruction and the film's placing, and DFT relaxed the lowest that it found, with the ceramic's lower half held and the film's outer layers rigid. There is no dipole correction. Each material's crystal and surface energy, and an insulator's band edges, were calculated once beforehand, and aren't among this design's timed runs.", "check_against_measurements": {"summary": "The work of adhesion was compared with published wetting, mostly read at second hand (Harding 1970, Ogino 1973, Li 1992, Gladkikh 2015, and others). Nearly all is of liquid drops, whose works were divided by 0.78, the median ratio of the liquids' measured tensions to the calculated surface energies. On 46 pairs, changes were 0.73 J/m² off, against 0.84 for predicting none, but changes of substrate alone were no better than predicting none, and Fe, Co and Ni on silica came out about 1 J/m² too low. So the least change is supported only for a change of metal. A single contact angle, fitted to all pairs, does better, at 0.60. Pairs that reacted in the laboratory were left out, though some are allowed here, such as Ti on MgO. The angle was not scored, and the height and the barrier are unchecked. Three pairs that were found later, on Y₂O₃ and BaTiO₃, were missed by 0.4 to 0.6 J/m², and leave those figures nearly as they are. Only 16 of the listed crystals were compared, so the rest are unchecked, as are films of Sb, Bi and compounds.", "properties": {"work of adhesion": {"bar": "missed, with an error in a change of 0.73 J/m² where at most 0.45 was allowed, and 73% of signs right where 80% were needed", "least_change_taken_as_resolved": "0.8 J/m²"}}, "failed": {"a work of adhesion's change between two substrates": "an error in a change of 0.68 J/m², against a bar of 0.45 and 0.60 for predicting no change"}}, "known_limit": "The work to part is the strained film's, while the metal's surface energy is the unstrained one. The contact angle, the cap on the work of adhesion and any interface energy therefore mix the two, and may be biased where the strain changes the film's area by over 5%, as it does in this cell. The size of that bias wasn't calculated.", "warnings": ["This face is polar, so half of its outermost plane was moved to the slab's other side. A real one may be compensated otherwise."], "caution": "Some of these results are doubtful; see the notes after them.", "work_of_adhesion_J_per_m2": 1.42, "work_to_part_J_per_m2": 1.42, "work_to_part_before_sides_relax_J_per_m2": 2.18, "work_to_part_by_PET_MAD_J_per_m2": 0.97, "given_back_as_sides_relax_J_per_m2": {"film": 0.21, "ceramic": 0.55}, "contact_angle_degrees": 116, "metal_surface_energy_J_per_m2": 2.5, "ceramic_surface_energy_mean_of_both_faces_J_per_m2": 1.85, "first_layer_above_highest_ceramic_atom_angstrom": 1.49, "first_layer_to_nearest_ceramic_atom": {"Pt–Zn": {"least_angstrom": 2.47, "mean_angstrom": 3.25, "film_atoms": 8, "film_atoms_near_the_least": 4, "near_means_within_angstrom": 0.35}, "Pt–O": {"least_angstrom": 2.26, "mean_angstrom": 2.45, "film_atoms": 8, "film_atoms_near_the_least": 6, "near_means_within_angstrom": 0.35}, "Pt–Al": {"least_angstrom": 2.88, "mean_angstrom": 2.98, "film_atoms": 8, "film_atoms_near_the_least": 8, "near_means_within_angstrom": 0.35}}, "in_the_top_angstrom_of_a_cell_of_the_bare_face": "8 O, 2 Zn and 4 Al", "area_angstrom2": 65.0, "film_principal_strains": [0.0268, 0.0268], "angle_as_laid_between_film_shortest_in_plane_bond_and_face_shortest_repeat_degrees": 45.0, "k_mesh": [3, 3, 1], "electron_barrier_with_HSE06_edges_eV": 2.71, "ceramic_HSE06_gap_on_its_mesh_eV": 6.05, "barrier_range_over_the_middle_atoms_eV": 0.72, "barrier_definition": "The bulk's HSE06 conduction edge, lined up on the electrostatic potential at the slab's middle atoms, less the slab's r²SCAN+rVV10 Fermi level. The range is the span of those atoms' line-ups. That span is between single sites of a thin, relaxed slab, and isn't the mean's error. In 173 test designs the innermost atoms alone moved the mean by at most about 0.25 eV.", "bulk_HSE06_and_r2SCAN_edges_seconds_on_16_CPUs": 11, "structure_relaxed_by_PET_MAD": {"cell_angstrom": [[5.701, 5.701, 0.0], [-5.701, 5.701, 0.0], [0.0, 0.0, 25.452]], "elements": ["Zn", "O", "O", "O", "O", "Al", "Al", "Al", "Al", "O", "O", "O", "O", "Zn", "Zn", "O", "O", "O", "O", "Al", "Al", "Al", "Al", "O", "O", "O", "O", "Zn", "Zn", "O", "O", "O", "O", "Al", "Al", "Al", "Al", "O", "O", "O", "O", "Zn", "Zn", "O", "O", "O", "O", "Al", "Al", "Al", "Al", "O", "O", "O", "O", "Zn", "Pt", "Pt", "Pt", "Pt", "Pt", "Pt", "Pt", "Pt", "Pt", "Pt", "Pt", "Pt", "Pt", "Pt", "Pt", "Pt", "Pt", "Pt", "Pt", "Pt", "Pt", "Pt", "Pt", "Pt", "Pt", "Pt", "Pt", "Pt", "Pt", "Pt", "Pt", "Pt"], "positions_angstrom": [[-1.383, 1.423, 5.756], [-0.003, 11.272, 5.501], [0.003, 5.433, 5.569], [-0.006, 8.817, 5.57], [0.001, 2.979, 5.5], [-1.391, 9.946, 5.832], [-1.383, 4.301, 5.815], [1.389, 4.306, 5.831], [1.381, 9.949, 5.815], [2.937, 5.52, 5.778], [-2.939, 5.522, 5.758], [2.761, 3.028, 5.777], [-2.764, 3.028, 5.759], [1.392, 1.43, 5.75], [-0.0, 7.126, 6.504], [1.598, 4.288, 7.665], [-4.108, 4.261, 7.643], [4.101, 4.26, 7.666], [-1.594, 4.288, 7.643], [-2.833, 8.549, 7.783], [2.829, 8.551, 7.751], [2.831, 5.701, 7.784], [-2.83, 5.699, 7.75], [-1.552, 7.122, 7.805], [4.068, 7.128, 7.784], [-4.069, 7.121, 7.783], [1.55, 7.128, 7.806], [-0.0, 9.976, 8.729], [-0.0, 4.276, 8.729], [-2.846, 8.386, 9.667], [2.847, 8.41, 9.633], [-2.846, 5.859, 9.665], [2.847, 5.846, 9.645], [-4.267, 7.128, 9.715], [1.41, 7.133, 9.693], [-1.433, 7.128, 9.743], [-1.413, 1.433, 9.667], [0.014, 2.693, 9.839], [-0.02, 8.396, 9.867], [0.036, 0.167, 9.818], [-0.044, 5.862, 9.85], [2.849, 6.759, 12.625], [-2.839, 4.282, 10.838], [-1.189, 7.13, 11.781], [-1.282, 1.401, 11.556], [1.203, 1.425, 11.731], [1.289, 7.102, 11.566], [0.028, 11.395, 11.686], [-0.013, 5.686, 11.715], [0.028, 8.552, 11.754], [-0.013, 2.843, 11.73], [1.204, 4.284, 11.852], [1.237, 9.96, 11.914], [-1.19, 9.994, 11.868], [-1.224, 4.254, 11.937], [2.861, 4.243, 10.833], [1.298, 7.64, 14.4], [1.366, 4.845, 14.038], [-1.562, 10.516, 14.028], [-1.548, 7.6, 13.999], [-1.564, 4.722, 14.097], [4.287, 7.615, 14.45], [-4.343, 7.625, 14.027], [1.321, 10.456, 14.097], [2.808, 8.967, 16.157], [2.818, 5.941, 16.08], [0.03, 11.73, 16.094], [-0.148, 8.946, 16.105], [-0.072, 6.035, 16.081], [0.097, 3.24, 16.103], [-2.866, 8.816, 16.007], [-2.867, 6.032, 16.032], [1.414, 7.44, 17.989], [1.414, 4.59, 17.989], [-1.436, 10.29, 17.989], [-1.436, 7.44, 17.989], [-1.436, 4.59, 17.989], [4.265, 7.44, 17.989], [-4.286, 7.44, 17.989], [1.414, 10.29, 17.989], [2.84, 8.865, 19.952], [2.84, 6.015, 19.952], [-0.011, 11.716, 19.952], [-0.011, 8.865, 19.952], [-0.011, 6.015, 19.952], [-0.011, 3.164, 19.952], [-2.861, 8.865, 19.952], [-2.861, 6.015, 19.952]]}, "structure_relaxed_by_DFT": {"cell_angstrom": [[5.701, 5.701, 0.0], [-5.701, 5.701, 0.0], [0.0, 0.0, 25.452]], "elements": ["Zn", "O", "O", "O", "O", "Al", "Al", "Al", "Al", "O", "O", "O", "O", "Zn", "Zn", "O", "O", "O", "O", "Al", "Al", "Al", "Al", "O", "O", "O", "O", "Zn", "Zn", "O", "O", "O", "O", "Al", "Al", "Al", "Al", "O", "O", "O", "O", "Zn", "Zn", "O", "O", "O", "O", "Al", "Al", "Al", "Al", "O", "O", "O", "O", "Zn", "Pt", "Pt", "Pt", "Pt", "Pt", "Pt", "Pt", "Pt", "Pt", "Pt", "Pt", "Pt", "Pt", "Pt", "Pt", "Pt", "Pt", "Pt", "Pt", "Pt", "Pt", "Pt", "Pt", "Pt", "Pt", "Pt", "Pt", "Pt", "Pt", "Pt", "Pt", "Pt"], "positions_angstrom": [[-1.383, 1.423, 5.756], [-0.003, 11.272, 5.501], [0.003, 5.433, 5.569], [-0.006, 8.817, 5.57], [0.001, 2.979, 5.5], [-1.391, 9.946, 5.832], [-1.383, 4.301, 5.815], [1.389, 4.306, 5.831], [1.381, 9.949, 5.815], [2.937, 5.52, 5.778], [-2.939, 5.522, 5.758], [2.761, 3.028, 5.777], [-2.764, 3.028, 5.759], [1.392, 1.43, 5.75], [-0.0, 7.126, 6.504], [1.598, 4.288, 7.665], [-4.108, 4.261, 7.643], [4.101, 4.26, 7.666], [-1.594, 4.288, 7.643], [-2.833, 8.549, 7.783], [2.829, 8.551, 7.751], [2.831, 5.701, 7.784], [-2.83, 5.699, 7.75], [-1.552, 7.122, 7.805], [4.068, 7.128, 7.784], [-4.069, 7.121, 7.783], [1.55, 7.128, 7.806], [0.0, 9.976, 8.729], [0.0, 4.276, 8.729], [-2.848, 8.383, 9.66], [2.846, 8.405, 9.623], [-2.848, 5.859, 9.655], [2.846, 5.842, 9.636], [-4.269, 7.127, 9.722], [1.412, 7.13, 9.69], [-1.432, 7.127, 9.752], [-1.417, 1.43, 9.663], [0.007, 2.69, 9.828], [-0.013, 8.394, 9.853], [0.028, 0.17, 9.801], [-0.034, 5.866, 9.828], [2.848, 6.728, 12.649], [-2.847, 4.278, 10.835], [-1.187, 7.129, 11.743], [-1.298, 1.389, 11.539], [1.191, 1.426, 11.708], [1.299, 7.091, 11.552], [0.015, 11.391, 11.661], [-0.013, 5.683, 11.685], [0.03, 8.549, 11.735], [-0.026, 2.84, 11.716], [1.196, 4.276, 11.846], [1.223, 9.977, 11.884], [-1.195, 9.986, 11.854], [-1.222, 4.267, 11.898], [2.852, 4.237, 10.835], [1.286, 7.651, 14.365], [1.41, 4.848, 14.043], [-1.516, 10.535, 14.038], [-1.499, 7.577, 14.038], [-1.514, 4.694, 14.099], [4.347, 7.644, 14.388], [-4.293, 7.592, 14.052], [1.395, 10.406, 14.097], [2.824, 9.001, 16.099], [2.829, 6.044, 16.053], [0.032, 11.783, 16.051], [-0.117, 9.01, 16.065], [-0.064, 6.085, 16.049], [0.08, 3.308, 16.064], [-2.866, 8.923, 15.993], [-2.864, 6.107, 16.017], [1.413, 7.512, 17.901], [1.413, 4.662, 17.901], [-1.438, 10.362, 17.901], [-1.438, 7.512, 17.901], [-1.438, 4.662, 17.901], [4.263, 7.512, 17.901], [-4.288, 7.512, 17.901], [1.413, 10.362, 17.901], [2.838, 8.937, 19.864], [2.838, 6.087, 19.864], [-0.012, 11.788, 19.864], [-0.012, 8.937, 19.864], [-0.012, 6.087, 19.864], [-0.012, 3.237, 19.864], [-2.863, 8.937, 19.864], [-2.863, 6.087, 19.864]]}, "notes_on_the_results": {"warnings": ["The ceramic's top, from which the height is taken, is at its highest Zn, and 0.69 Å above the bare face's. Of the atoms in its outer 1 Å, 1 of 2 Zn has risen by 0.95 Å, 1 of 2 Zn has sunk by 0.87 Å and 4 of 8 O have sunk by 0.10 to 0.15 Å. The rest have kept their heights within 0.1 Å.", "Relaxed from where they part, the two sides would give 1.50 J/m². The work to part is less, since a side lies lower when it's relaxed as it was first made."]}, "run_times": ["search of a film's placings with PET-MAD (88 atoms): 86 s on 16 vCPUs (AMD EPYC).", "r²SCAN+rVV10 relaxation of a slab, 5 runs (32 to 88 atoms): 27 to 238 s each on 16 vCPUs (AMD EPYC, Intel Xeon).", "r²SCAN+rVV10 levels of a slab (88 atoms): 45 s on 16 vCPUs (AMD EPYC)."]}